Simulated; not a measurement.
{"formula": "RbNiThS3", "space_group": "Cmcm", "property": "effective masses", "method": {"name": "r²SCAN+rVV10 without spin–orbit coupling or phonons, as the bare bands' conductivity masses, averaged over each edge's carriers at 300 K", "program": "The DFT code and BoltzTraP2 26.3.1"}, "notes": ["A carrier's mass is the harmonic mean over directions.", "The distance to the next band is the least at one k-point, among the states within 0.1 eV of the edge.", "The masses are averaged over magnetic domains.", "The moments are held in their order, which a real crystal may have lost at 300 K. Another order, even of nearly the same energy, can halve or double a heavy mass.", "Values are capped at 50 mₑ. A heavier mass is only rough, and the interpolation's noise can make it far too light.", "In reality an actinide's 5f bands are much changed by spin–orbit coupling and by correlation, which are left out, so the figures for any edge that is made of them are only a rough guide.", "The remaining notes are on the crystal's structure and ground state.", "r²SCAN's large moments can open a gap in a chalcogenide or pnictide of Fe, Co or Ni that is really a metal, as FeSe is, though a real gap may also be over twice as wide.", "r²SCAN+rVV10 can choose the wrong magnetic order, or give one to a crystal that really has none."], "caution": "Some of these results are doubtful; see the notes after them.", "values": {"electron_mass_mₑ": 9.4, "electron_masses_by_direction_mₑ": {"along c": 5.1, "along b": 9.4, "along a": "over 50"}, "electron_density_of_states_mass_mₑ": 8.6, "effective_density_of_conduction_states_at_300_K_per_cm3": 6.3e+20, "distance_to_the_next_conduction_band_of_its_spin_eV": 0.0, "hole_mass_mₑ": 4.1, "hole_masses_by_direction_mₑ": {"along a": 2.4, "along c": 3.2, "along b": "over 50"}, "hole_density_of_states_mass_mₑ": 8.1, "effective_density_of_valence_states_at_300_K_per_cm3": 5.8e+20, "distance_to_the_next_valence_band_of_its_spin_eV": 0.0}, "structure": {"cell": {"a": 4.088, "b": 13.955, "c": 10.697}, "sites": [["Rb", "4c", 0, 0.2606, 0.25], ["Ni", "4c", 0, 0.5356, 0.25], ["Th", "4a", 0, 0, 0], ["S", "4c", 0, 0.9509, 0.25], ["S", "8f", 0, 0.3751, 0.5684]], "relaxed_in": "r²SCAN+rVV10", "starting_structure": "a calculated one from the Open Quantum Materials Database"}, "ground_state": {"method": "r²SCAN+rVV10", "program": "dft", "energy_above_hull_meV_per_atom": 30, "magnetic_order": "antiferromagnetic"}, "notes_on_the_results": {"notes": ["Electrons: 5.09 mₑ along c, 9.38 along b and 57 along a, with a harmonic mean of 9.35. Their density-of-states mass, with all bands and valleys, is 8.62 mₑ. At the edge's own wavevector, the next band of its spin lies 0.11 eV higher. Among the states within 0.1 eV of the edge, that vertical distance falls to zero.", "Holes: 2.39 mₑ along a, 3.19 along c and 150 along b, with a harmonic mean of 4.07. Their density-of-states mass, with all bands and valleys, is 8.09 mₑ. Two bands of one spin meet at the edge, to within 5 meV.", "The gap of these bands, 0.76 eV, is well under HSE06's, 2.29, but HSE06 can overstate the gaps of such compounds, so either may be the nearer.", "The magnetic cell is twice as large as the crystal's primitive cell. That folds the bands, so the next band can be the same one, brought from another wavevector."], "on_the_method": {"known_error": "We have no test on magnets or on bands as narrow as its electrons' and holes', whose masses depend strongly on the functional, and whose real carriers often hop as small polarons."}}, "run_times": {"this_property": ["r²SCAN+rVV10 single point with band energies, 6 runs (24 atoms, 72 k-points, spin-polarised): from 53 s (bands at 1 k-point) to 5.3 min (bands at 320 k-points) on 16 vCPUs (Intel Xeon), summing to 17 min.", "BoltzTraP2, band interpolation and Boltzmann transport (24 atoms, 16 bands, 476 irreducible k-points): 5 s on 4 vCPUs (AMD EPYC).", "Together these used 4.4 vCPU-hours."]}}